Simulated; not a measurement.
{"formula": "CsMnBr3", "space_group": "P6_3/mmc", "property": "refractive index and optical absorption", "method": {"name": "r²SCAN+U+rVV10 by independent particles, moved to HSE06's gap, without excitons, local fields, phonons or spin–orbit coupling", "program": "dft", "known_error": "We have no test on magnets, and in our tests on 54 other crystals with direct gaps over 1.2 eV, it missed the refractive index measured below the gap by 3% on average."}, "notes": ["In a magnet one shift for all transitions is crude, and those within an ion's own shell, which colour many such crystals, are missing.", "The onsets share the error of HSE06's gap. We have no test on such salts of divalent manganese, and in our tests on ten ionic halides without moments, to which it gave 4 to 6 eV, HSE06 was 1.1 to 2.6 eV narrower than the measured band gap.", "The remaining notes are on the crystal's structure and ground state.", "In our tests on five chlorides and bromides, the gap in r²SCAN with a U was up to 1.5 eV too narrow.", "r²SCAN+U+rVV10 can choose the wrong magnetic order, or give one to a crystal that really has none."], "caution": "Some of these results are doubtful; see the notes after them.", "values": {"refractive_index_at_long_wavelengths": 1.84, "electronic_permittivity": 3.39, "refractive_index_at_589_nm": 1.88, "refractive_index_at_589_nm_by_polarisation": {"across c": 1.87, "along c": 1.89}, "birefringence_at_long_wavelengths": 0.016, "birefringence_at_589_nm": 0.017, "abbe_number": 32, "onset_of_direct_absorption_at_1_per_μm_eV": 4.84, "onset_above_band_gap_eV": 0.09, "onset_of_direct_absorption_at_10_per_μm_eV": 5.04, "direct_absorption_at_589_nm_per_μm": 0, "efficiency_of_an_ideal_solar_cell_0.5_μm_thick_by_direct_absorption_percent": 0.0}, "structure": {"cell": {"a": 7.565, "c": 6.441}, "sites": [["Cs", "2c", "1/3", "2/3", 0.25], ["Mn", "2a", 0, 0, 0], ["Br", "6h", 0.8359, 0.6718, 0.25]], "relaxed_in": "r²SCAN+U+rVV10 (U = 1.7 eV on Mn)", "starting_structure": "a measured one from the Crystallography Open Database"}, "ground_state": {"method": "r²SCAN+U+rVV10", "program": "dft", "energy_above_hull_meV_per_atom": 0, "magnetic_order": "antiferromagnetic"}, "notes_on_the_results": {"notes": ["Every transition is moved up by 0.70 eV, which makes the least direct gap 4.76 eV, as in HSE06. That is also its band gap.", "The transition across r²SCAN+U+rVV10's least direct gap is forbidden or nearly so: its Kane energy 2|p|²/m is under 0.01 eV. The first transition at that point whose mean Kane energy is 1 eV or more lies 0.74 eV higher.", "Some polarisation reaches 1 per μm at 4.83 eV, and at 5.00 eV all of them do, a spread of 0.18 eV. By axis, it is first reached at 4.84 eV across c and 5.00 eV along c.", "Up to 12 eV, the mean ε₂, smoothed, has peaks of 0.91 at 5.1 eV and 4.9 at 8.6 eV.", "The order of its spins splits polarisations that the given structure makes alike, so the spread of the onsets is unsure, and the birefringence may owe something to that order."]}, "run_times": {"this_property": ["HSE06 single point with band energies (20 atoms, 8 k-points, bands at 5 k-points, spin-polarised): 45 s on 16 vCPUs (AMD EPYC).", "r²SCAN+U+rVV10 single point with independent-particle optics, 2 runs (20 atoms, 64 k-points, spin-polarised): 36 s (1 k-point for the optics, 73 empty bands) and 21 min (131 empty bands) on 16 vCPUs (AMD EPYC).", "Together these used 5.9 vCPU-hours."]}}